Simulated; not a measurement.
{"formula": "Sr2P7Br", "space_group": "P2_1/m", "property": "band gap", "method": {"name": "HSE06, without phonons or spin–orbit coupling, but for the values that name the coupling", "program": "dft", "known_error": "In our tests on 150 semiconductors to which it gave 1 to 4 eV, HSE06 missed the measured gap by 0.3 eV on average, and was up to about 1 eV too narrow in ionic ones."}, "notes": ["Coordinates of k are in the reciprocal axes of the conventional cell."], "values": {"band_gap_eV": 2.16, "gap_type": "indirect", "valence_top_at": "zone-boundary point k = (0, 0, 0.5)", "conduction_bottom_at": "zone-boundary point k = (0.5, 0.5, 0)", "least_direct_gap_eV": 2.52, "least_direct_gap_at": "zone-boundary point k = (0.5, 0, 0)", "band_gap_with_spin_orbit_eV": 2.15}, "structure": {"cell": {"a": 6.215, "b": 6.776, "c": 11.486, "beta": 95.01}, "sites": [["Sr", "2e", 0.0771, 0.25, 0.3493], ["Sr", "2e", 0.2837, 0.25, 0.9532], ["P", "2e", 0.4828, 0.25, 0.5486], ["P", "2e", 0.8278, 0.25, 0.5879], ["P", "2e", 0.8312, 0.25, 0.7785], ["P", "4f", 0.3477, 0.0763, 0.6898], ["P", "4f", 0.3791, 0.5023, 0.1918], ["Br", "2e", 0.8692, 0.25, 0.0887]], "relaxed_in": "r²SCAN", "starting_structure": "a guess, made by putting other elements into another crystal's structure, and relaxing or resizing it with learned potentials"}, "ground_state": {"method": "r²SCAN", "program": "dft", "energy_above_hull_meV_per_atom": 7, "band_gap_eV": 1.73, "magnetic_order": "none"}, "notes_on_the_results": {"notes": ["The gap with spin–orbit coupling is HSE06's, less the 0.01 eV that the coupling takes from the gap in r²SCAN on this structure.", "The remaining notes are on the crystal's structure and ground state.", "The crystal lies 7 meV per atom above another structure of this formula, one from the Materials Project in space group P2_13."]}, "run_times": {"this_property": ["HSE06 single point with band energies (20 atoms, 24 k-points, bands at 5 k-points): 16 s on 32 vCPUs (Intel Xeon).", "r²SCAN+SOC single point with band energies (20 atoms, 24 k-points, with a search for the band edges over many further k-points): 30 s on 16 vCPUs (Intel Xeon).", "Together these used 17 vCPU-minutes.", "Of these, the runs added for a study of the band edges with spin–orbit coupling (methods run: r²SCAN+SOC) used 8.0 vCPU-minutes.", "A calculation may also rest on runs that weren't added for it."]}}